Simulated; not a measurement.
{"formula": "Fe9Rh3B4", "space_group": "Pm", "property": "electric field gradients and quadrupole couplings", "method": {"name": "r²SCAN", "program": "dft", "known_error": "In our tests on 74 crystals, none a known magnet or with a U, 83 quadrupole couplings lay typically 10% from the measured ones, but small ones can be far off, and in four salts with nearly degenerate d orbitals Fe's Mössbauer splittings were mostly 1.6 to 3 times too large."}, "notes": ["The gradients are for atoms at rest. Vzz is the tensor's principal value of largest size. A coupling is the size of eQVzz/h, for the isotope's tabulated quadrupole moment Q (Stone, IAEA, INDC(NDS)-0833, 2021). A site's number counts its element's sites in the structure's order.", "The gradients are those of the magnetic state, whose order, uneven filling of the orbitals or slight distortion can give a site a gradient or an asymmetry that the structure's symmetry forbids. Where it makes a site's atoms differ, the largest is given. An NQR line leaves out the hyperfine field of that order, which would split it.", "The remaining notes are on the crystal's structure and ground state.", "r²SCAN puts the magnetic metals Cr, Fe and Co too low in energy beside many of their compounds, so one that has been made can seem unstable, most of all where that element is among its competing phases.", "r²SCAN can give a metal moments that are too large, or that the real one lacks, and can choose the wrong order."], "caution": "Some of these results are doubtful; see the notes after them.", "values": {"sites": {"Fe1": {"Vzz_1e21_V_per_m2": 2.84, "asymmetry": 0.81}, "Fe2": {"Vzz_1e21_V_per_m2": -2.09, "asymmetry": 0.26}, "Fe3": {"Vzz_1e21_V_per_m2": -2.04, "asymmetry": 0.67}, "Fe4": {"Vzz_1e21_V_per_m2": -2.9, "asymmetry": 0.33}, "Fe5": {"Vzz_1e21_V_per_m2": -1.89, "asymmetry": 0.59}, "Rh1": {"Vzz_1e21_V_per_m2": -3.5, "asymmetry": 0.41}, "Rh2": {"Vzz_1e21_V_per_m2": 2.89, "asymmetry": 0.65}, "Rh3": {"Vzz_1e21_V_per_m2": -3.36, "asymmetry": 0.76}, "B1": {"Vzz_1e21_V_per_m2": -0.47, "asymmetry": 0.73, "Vzz_axis": "along c", "isotope": "11B", "quadrupole_coupling_size_MHz": 0.461, "highest_NQR_line_MHz": 0.25}, "B2": {"Vzz_1e21_V_per_m2": -0.38, "asymmetry": 0.85, "Vzz_axis": "at 42° to its shortest bond (to Fe)", "isotope": "11B", "quadrupole_coupling_size_MHz": 0.374, "highest_NQR_line_MHz": 0.208}, "B3": {"Vzz_1e21_V_per_m2": -0.42, "asymmetry": 0.0, "Vzz_axis": "at 32° to its shortest bond (to Rh)", "isotope": "11B", "quadrupole_coupling_size_MHz": 0.415, "highest_NQR_line_MHz": 0.208}, "B4": {"Vzz_1e21_V_per_m2": -0.35, "asymmetry": 0.0, "Vzz_axis": "at 47° to its shortest bond (to Fe)", "isotope": "11B", "quadrupole_coupling_size_MHz": 0.345, "highest_NQR_line_MHz": 0.173}}}, "structure": {"cell": {"a": 4.45, "b": 6.923, "c": 5.457, "beta": 89.56}, "sites": [["Fe", "1a", 0, 0, 0], ["Fe", "2c", 0.0333, 0.3038, 0.7001], ["Fe", "2c", 0.2443, 0.3052, 0.1954], ["Fe", "2c", 0.5365, 0.187, 0.8499], ["Fe", "2c", 0.7474, 0.1922, 0.341], ["Rh", "1a", 0.2604, 0, 0.4958], ["Rh", "1b", 0.5107, 0.5, 0.5468], ["Rh", "1b", 0.7627, 0.5, 0.0484], ["B", "1a", 0.4601, 0, 0.1436], ["B", "1a", 0.8048, 0, 0.637], ["B", "1b", 0.3135, 0.5, 0.901], ["B", "1b", 0.966, 0.5, 0.4041]], "relaxed_in": "r²SCAN", "starting_structure": "a calculated one from the Materials Project"}, "ground_state": {"method": "r²SCAN", "program": "dft", "energy_above_hull_meV_per_atom": 62, "magnetic_order": "ferromagnetic"}, "notes_on_the_results": {"notes": ["By Löwdin's projections, B1's p orbital along the axis of Vzz holds 0.98 electrons, and the two across it 0.98 each on average; B2's p orbital along the axis of Vzz holds 0.98 electrons, and the two across it 0.98 each on average; B3's p orbital along the axis of Vzz holds 0.96 electrons, and the two across it 0.96 each on average. These counts move charge from anions to cations, so they compare only between sites with like neighbours, and to about 0.03 electron. In our tests an imbalance of under 0.2 electron followed the gradient poorly.", "At Fe1, Fe2, Fe3, Fe4, Fe5, Rh1, Rh2 and Rh3, a coarser mesh of k-points may change the gradient by up to a quarter, or by 0.04 × 10²¹ V/m² where it is small.", "Where the asymmetry is near 1, Vzz's sign and axis say little."]}, "run_times": {"this_property": ["r²SCAN single point with electric field gradients, 2 runs (16 atoms, spin-polarised): 2.2 min (540 k-points) and 4.5 min (1,120 k-points) on 16 vCPUs (AMD EPYC).", "r²SCAN single point (16 atoms, 540 k-points, spin-polarised): 2.1 min on 16 vCPUs (AMD EPYC).", "Together these used 2.4 vCPU-hours."]}}